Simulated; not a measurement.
{"formula": "MnCoSi", "space_group": "P-62m", "property": "a calculation that gave no result", "of": {"calculation": "small strains"}, "method": {"name": "small strains, for the crystal as relaxed in r²SCAN", "program": "The DFT code for the ground state"}, "notes": ["The remaining notes are on the crystal's structure and ground state.", "r²SCAN puts the magnetic metals Cr, Fe and Co too low in energy beside many of their compounds, so one that has been made can seem unstable, most of all where that element is among its competing phases.", "r²SCAN can give a metal moments that are too large, or that the real one lacks, and can choose the wrong order.", "r²SCAN's large moments on Mn made several metals' volumes over 5% too large in our tests."], "structure": {"cell": {"a": 6.189, "c": 3.255}, "sites": [["Mn", "3f", 0.4039, 0, 0], ["Co", "3g", 0.7458, 0, 0.5], ["Si", "1a", 0, 0, 0], ["Si", "2d", "1/3", "2/3", 0.5]], "relaxed_in": "r²SCAN", "starting_structure": "a calculated one from the Open Quantum Materials Database"}, "ground_state": {"method": "r²SCAN", "program": "dft", "energy_above_hull_meV_per_atom": 24, "magnetic_order": "ferromagnetic"}, "notes_on_the_results": {"notes": ["A strained cell's electrons did not reach self-consistency.", "The remaining notes are on the crystal's structure and ground state.", "The crystal lies 24 meV per atom above another structure of this formula, a measured one (COD 1009071) in space group Pnma."]}, "run_times": {"this_calculation": ["r²SCAN relaxation in a fixed cell for the elastic constants, 2 runs (9 atoms, 2,541 k-points, spin-polarised): 1.8 min (4 steps) and 2.3 min (3 steps) on 16 vCPUs (AMD EPYC).", "r²SCAN relaxation in a fixed cell for the elastic constants, with its SCF unconverged, 4 runs (9 atoms, 2,541 k-points, spin-polarised): 14 to 35 min each on 16 vCPUs (AMD EPYC), summing to 94 min.", "Together these used 26 vCPU-hours."]}}